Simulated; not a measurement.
{"formula": "V3O2(BO3)", "space_group": "P2_12_12", "property": "effective masses", "method": {"name": "r²SCAN+U without spin–orbit coupling or phonons, as the bare bands' conductivity masses, averaged over each edge's carriers at 300 K", "program": "The DFT code and BoltzTraP2 26.3.1"}, "notes": ["A carrier's mass is the harmonic mean over directions.", "The distance to the next band is the least at one k-point, among the states within 0.1 eV of the edge.", "The moments are held in their order, which a real crystal may have lost at 300 K. Another order, even of nearly the same energy, can halve or double a heavy mass.", "Values are capped at 50 mₑ. A heavier mass is only rough, and the interpolation's noise can make it far too light.", "These masses can depend strongly on the U, and with the same U two codes differed by a quarter in one of our tests. Real carriers in such a crystal may hop as small polarons, which are left out.", "The remaining notes are on the crystal's structure and ground state.", "In our tests on oxides, the gap in r²SCAN with a U missed measured ones by 0.5 eV on average, and was about as often too wide as too narrow.", "r²SCAN+U can choose the wrong magnetic order, or give one to a crystal that really has none."], "caution": "Some of these results are doubtful; see the notes after them.", "structure": {"cell": {"a": 9.474, "b": 12.498, "c": 3.005}, "sites": [["V", "2a", 0, 0, 0.0171], ["V", "2b", 0, 0.5, 0.46], ["V", "4c", 0.0012, 0.7806, 0.4871], ["V", "4c", 0.2432, 0.6119, 0.986], ["B", "4c", 0.2259, 0.3601, 0.9882], ["O", "4c", 0.114, 0.641, 0.4892], ["O", "4c", 0.115, 0.0755, 0.5171], ["O", "4c", 0.1286, 0.8598, 0.991], ["O", "4c", 0.1534, 0.4557, 0.965], ["O", "4c", 0.1536, 0.2642, 0.9901]], "relaxed_in": "r²SCAN+U (U = 1 eV on V)", "starting_structure": "a calculated one from the Materials Project"}, "values": {"electron_mass_mₑ": 3.6, "electron_masses_by_direction_mₑ": {"along c": 2.2, "along a": 4.0, "along b": 7.8}, "electron_density_of_states_mass_mₑ": 3.0, "effective_density_of_conduction_states_at_300_K_per_cm3": 1.3e+20, "distance_to_the_next_conduction_band_of_its_spin_eV": 0.0, "hole_mass_mₑ": "over 50", "hole_masses_by_direction_mₑ": {"along a": "over 50", "along b": "over 50", "along c": "over 50"}, "hole_density_of_states_mass_mₑ": 26, "effective_density_of_valence_states_at_300_K_per_cm3": 3.3e+21, "distance_to_the_next_valence_band_of_its_spin_eV": 0.0}, "ground_state": {"method": "r²SCAN+U", "program": "dft", "energy_above_hull_meV_per_atom": 0, "magnetic_order": "antiferromagnetic"}, "notes_on_the_results": {"notes": ["Holes: 53 mₑ along a, 69 along b and 98 along c, with a harmonic mean of 69. Their density-of-states mass, with all bands and valleys, is 25.6 mₑ. At the edge's own wavevector, the next band of its spin lies 0.03 eV lower. Among the states within 0.1 eV of the edge, that vertical distance falls to zero.", "The gap of these bands, 0.31 eV, is well under HSE06's, 1.24, but HSE06 can overstate the gaps of such compounds, so either may be the nearer.", "The real crystal may be a metal, without these band edges.", "The magnetic cell is twice as large as the crystal's primitive cell. That folds the bands, so the next band can be the same one, brought from another wavevector.", "The remaining notes are on the crystal's structure and ground state.", "The crystal's relaxation began in space group Pbam with 36 atoms in the primitive cell, and didn't keep that symmetry."], "on_the_method": {"known_error": "We have no test on magnets or on bands as narrow as its electrons' and holes', whose masses depend strongly on the functional and the U, and whose real carriers often hop as small polarons."}}, "run_times": {"this_property": ["r²SCAN+U single point with band energies, 5 runs (72 atoms, 48 k-points, spin-polarised): from 83 s (bands at 24 k-points) to 18 min (bands at 320 k-points) on 16 vCPUs (AMD EPYC), summing to 43 min.", "BoltzTraP2, band interpolation and Boltzmann transport (72 atoms, 40 bands, 104 irreducible k-points): 7 s on 4 vCPUs (AMD EPYC).", "Together these used 12 vCPU-hours."]}}